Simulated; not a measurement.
{"formula": "LaRhTiO6", "space_group": "C2", "property": "relaxed structure and formation energy", "method": {"name": "r²SCAN", "program": "dft", "known_error": "On oxides and halides in our tests, it missed measured formation enthalpies by 0.07 eV per atom and volumes by 1% on average. Its competing phases and elements may have used any of our builds. Put on one zero, their energies agreed within 0.13 meV per atom in nine of ten, but about one magnetic run in fifty ended in another state."}, "notes": ["A learned potential took the relaxation's first steps, and DFT finished it. No distortion of lower symmetry was looked for, except any that an order of spins or orbitals brings, so the crystal may be unstable against one.", "The hull is built from a list of measured and predicted phases of these elements, in the same method. Most of those were relaxed by a learned potential and then loosely by DFT, which in a few left the potential's cell as it was.", "In our tests the cohesive energies of 22 transition metals missed by 0.4 eV per atom on average, and a compound carries its elements' errors in proportion.", "A label such as La1 counts that element's sites, in the structure's order.", "Our list of phases has no other structure of this formula, so none was compared.", "The calculation leaves out spin–orbit coupling, which is strong on Rh, and can change or remove the moments, and with them the order and any gap.", "r²SCAN can choose the wrong magnetic order, or give one to a crystal that really has none."], "caution": "Some of these results are doubtful; see the notes after them.", "structure": {"cell": {"a": 11.25, "b": 8.708, "c": 5.234, "beta": 114.89}, "sites": [["La", "2a", 0, 0, 0], ["La", "2b", 0, 0.4039, 0.5], ["Rh", "4c", 0.2465, 0.7822, 0.7167], ["Ti", "4c", 0.2255, 0.6261, 0.1942], ["O", "4c", 0.1379, 0.2376, 0.8919], ["O", "4c", 0.143, 0.157, 0.3978], ["O", "4c", 0.1429, 0.462, 0.2809], ["O", "4c", 0.1442, 0.7879, 0.2871], ["O", "4c", 0.1448, 0.6166, 0.7904], ["O", "4c", 0.1483, 0.9359, 0.7801]], "relaxed_in": "r²SCAN", "before_relaxation": {"source": "a calculated one from the Alexandria database", "space_group": "P312", "cell": {"a": 5.201, "c": 5.229}, "sites": [["La", "1a", 0, 0, 0], ["Rh", "1d", "1/3", "2/3", 0.5], ["Ti", "1f", "2/3", "1/3", 0.5], ["O", "6l", 0.367, 0.0013, 0.292]]}}, "values": {"formation_energy_eV_per_atom": -2.452, "energy_above_hull_meV_per_atom": 92, "cohesive_energy_eV_per_atom": 5.91, "band_gap_eV": 0.45, "gap_is_direct": false, "least_direct_gap_eV": 0.48, "density_g_per_cm3": 5.51, "volume_Å3_per_atom": 12.92, "magnetic_order": "ferromagnetic", "kind_of_order_is_decided_in_this_method": false, "net_moment_μB_per_formula_unit": 2.0, "dimensions_of_bonding": 3, "is_polar": true, "nearest_neighbours_Å": {"Rh–O": 1.85, "Ti–O": 1.85, "La–O": 2.39}, "neighbours": {"La1": "8 O at 2.44 to 2.78 Å", "La2": "8 O (6 at 2.39 to 2.51 and 2 at 2.87 Å)", "Rh": "6 O at 1.85 to 2.05 Å [RhO₆ octahedron, uneven bonds, angles 79 to 99°]", "Ti": "6 O at 1.85 to 2.15 Å [TiO₆ octahedron, uneven bonds, angles 77 to 105°]", "O1 and O2": "1 Rh at 1.93 to 1.95 Å, 1 Ti at 2.02 to 2.04 Å (Rh–O–Ti 96 to 97°) and 2 La (1 at 2.44 to 2.46 and 1 at 2.78 to 2.87 Å)", "O3, O4 and O5": "1 Ti at 1.85 to 1.92 Å, 1 Rh at 1.98 to 2.05 Å (Ti–O–Rh 98 to 103°) and 1 La at 2.39 to 2.51 Å", "O6": "1 Rh at 1.85 Å, 1 Ti at 2.15 Å (Rh–O–Ti 98°) and 1 La at 2.46 Å"}, "shortest_distances_of_other_pairs_Å": {"Rh–Ti": 2.94, "La–Rh": 3.58, "La–Ti": 3.71}, "lowest_mixture_of_other_formulas": [{"formula": "La2Ti2O7", "space_group": "P2_1", "share_of_atoms": 0.611, "formation_energy_eV_per_atom": -3.639, "structure_is_from": "the Materials Project"}, {"formula": "RhO2", "space_group": "P4_2/mnm", "share_of_atoms": 0.333, "formation_energy_eV_per_atom": -0.956, "structure_is_from": "the Materials Project"}, {"formula": "O2", "space_group": "C2/m", "share_of_atoms": 0.056, "formation_energy_eV_per_atom": -0.028, "structure_is_from": "the Materials Project"}], "energy_above_that_mixture_meV_per_atom": 92}, "notes_on_the_results": {"notes": ["The crystal's relaxation began in space group P312 with 9 atoms in the primitive cell, and didn't keep that symmetry.", "Through its 8 O, each La shares edges with 2 La, 2 Rh and 2 Ti, and corners with 4 Rh and 4 Ti. Through its 6 O, Rh shares edges with 2 La and 3 Ti, and corners with 4 La. Through its 6 O, Ti shares edges with 2 La and 3 Rh, and corners with 4 La.", "The formation energy is relative to double hcp La, fcc Rh, ω-Ti (lower in r²SCAN than its usual form) and O₂ molecules.", "The magnetic order is undecided, since an order that lay near or below parallel spins in rougher runs has no final run on this structure.", "The band gap is indirect, from a point near k = (0.04, 0.72, −0.03) to the zone-boundary point k = (0.5, 0.5, −0.5). Both edges of the gap belong to the minority spin. The least direct gap within one spin lies at a point near k = (0.21, 0, 0.33). Here k is in the reciprocal axes of the conventional cell.", "Without a U, the gap in r²SCAN of a compound with moments on an open d shell can be several times too narrow."]}, "run_times": {"relaxation_and_ground_state": ["The learned potential PET-MAD, first guess at the structure, which DFT may not use (9 atoms): 12 s on 4 vCPUs (AMD EPYC).", "r²SCAN single point, 13 runs (9 atoms): from 12 s (96 k-points, spin-polarised) to 30 s (6×6×6 k-mesh, spin-polarised, light settings) on 4 vCPUs (AMD EPYC), summing to 4.7 min.", "r²SCAN single point, 16 runs (spin-polarised): from 10 s (18 atoms, 196 k-points, light settings) to 2.5 min (36 atoms, 384 k-points) on 16 vCPUs, summing to 12 min.", "r²SCAN relaxation, 3 runs (spin-polarised): from 13 s (9 atoms, 7×7×7 k-mesh, 5 steps) to 3.5 min (36 atoms, 98 k-points, 17 steps) on 16 vCPUs (AMD EPYC), summing to 4.3 min.", "r²SCAN single point with band energies, 2 runs (18 atoms, 175 k-points, spin-polarised): 39 s (bands at 67 k-points) and 65 s (bands at 164 k-points) on 16 vCPUs (AMD EPYC).", "Together these used 5.1 vCPU-hours."]}}